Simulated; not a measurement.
{"formula": "CaEu4F10", "space_group": "Immm", "property": "band gap", "method": {"name": "HSE06, without phonons or spin–orbit coupling", "program": "our DFT code", "known_error": "In our tests on three rock-salt chalcogenides of divalent europium, HSE06's gap was 1 to 1.5 eV narrower than the measured one, and we have no test on its other compounds."}, "notes": ["The least direct gap is taken within one spin.", "With divalent europium this gap depends on the code: VASP's is usually about 0.3 eV narrower than our DFT code's.", "HSE06 with spin–orbit coupling isn't set up here for magnets.", "Coordinates of k are in the reciprocal axes of the conventional cell.", "The remaining notes are on the crystal's structure and ground state.", "r²SCAN can make the volume of a compound of divalent Eu 5% too small.", "r²SCAN puts europium's filled 4f states too high, so the real gap may be much wider than r²SCAN's.", "r²SCAN can choose the wrong magnetic order, or give one to a crystal that really has none."], "caution": "The crystal's structure or ground state is in some doubt; see the notes after the results.", "values": {"band_gap_eV": 2.52, "gap_type": "indirect, but nearly direct", "valence_top_at": "zone-boundary point k = (0.5, 0, 0.5)", "conduction_bottom_at": "Γ", "least_direct_gap_eV": 2.54, "least_direct_gap_at": "Γ", "band_gap_with_spin_orbit_eV": null}, "structure": {"cell": {"a": 4.057, "b": 5.744, "c": 20.247}, "sites": [["Ca", "2a", 0, 0, 0], ["Eu", "4i", 0, 0, 0.1982], ["Eu", "4i", 0, 0, 0.403], ["F", "4h", 0, 0.2665, 0.5], ["F", "8l", 0, 0.2432, 0.0947], ["F", "8l", 0, 0.2476, 0.3009]], "relaxed_in": "r²SCAN", "starting_structure": "a calculated one, made by putting other elements into a structure from the Materials Project or the Crystallography Open Database and relaxing it with the learned potential PET-OMat"}, "ground_state": {"method": "r²SCAN", "program": "our DFT code", "energy_above_hull_meV_per_atom": 9, "band_gap_eV": 0.17, "magnetic_order": "ferromagnetic", "kind_of_order_is_decided_in_this_method": false}, "notes_on_the_results": {"notes": ["Both edges belong to the majority spin.", "The remaining notes are on the crystal's structure and ground state.", "The magnetic order is undecided, since the lowest states are too close to rank with confidence.", "The gap depends on the order: in r²SCAN and on the same k-points, another state, with opposed spins and no net moment, has a gap that is 0.14 eV wider."]}, "run_times": {"this_property": ["Our DFT code, HSE06 single point with band energies (15 atoms, 25 k-points, bands at 6 k-points, spin-polarised): 40 s on 16 vCPUs (Intel Xeon)."]}}